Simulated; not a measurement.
{"formula": "La2O3", "space_group": "Ia-3", "property": "point defect", "of": {"defect": "Cl on O's site"}, "method": {"name": "r²SCAN supercell at one k-point, searched from several starting structures in PBEsol, corrected for its size, and set against HSE06's band edges, with the energies of the states that are stable or nearly so from a larger supercell of 160 atoms", "program": "VASP 6.6.1, with our DFT code for the band edges and the permittivity, and pydefect 0.10.1 for the correction", "known_error": "Twenty donors' levels were 0.15 eV from measured ones on average, but the seven deeper than 0.1 eV were 0.4 off and the worst 1.4; formation energies were 0.5 eV off for Schottky and Frenkel pairs, nearly all in halides, and a like calculation of neutral oxygen vacancies was 0.8 eV off; those tests had no larger supercell."}, "notes": ["Charges from +1 to −1 were calculated, in a supercell of 80 atoms whose images lie 11.4 Å apart. There, at one mean-value k-point, away from Γ, VASP relaxed twelve defect structures with PBEsol, and then, with r²SCAN, the best at each charge that the defect held. A relaxation stops, often at its first step in the second functional, once it is predicted to gain under 4 meV more in the first or 8 meV in the second, and that gain is counted. One that runs out of steps may have up to 50 meV left. The size correction (after Kumagai and Oba) uses a static permittivity of 17.3.", "The remaining notes are on the crystal's structure and ground state.", "The gap in r²SCAN is typically 20 to 30% too narrow, by our tests."], "caution": "Some of these results are doubtful; see the notes after them.", "values": {"host_band_gap_eV": 4.92, "stable_charges": [1, 0], "further_charges_may_be_stable": true, "transition_levels": [{"charges": "+1/0", "above_valence_band_eV": null, "below_conduction_band_eV": null}], "formation_energy_with_fermi_level_at_valence_band_top_eV": {"+1": -2.6, "0": null}, "formation_energy_with_fermi_level_in_mid_gap_eV": -0.14, "growth_for_these_energies": {"favours_the_defect": "most", "chemical_potentials_from_elements_at_0_K_eV": {"Cl": -4.4, "O": -6.13}, "in_equilibrium_with": ["elemental La", "solid LaOCl from the Materials Project"]}, "unpaired_electrons": {"+1": 0, "0": 1}}, "structure": {"cell": {"a": 11.379}, "sites": [["La", "8a", 0, 0, 0], ["La", "24d", 0.2789, 0, 0.25], ["O", "48e", 0.102, 0.1393, 0.6285]], "relaxed_in": "r²SCAN", "starting_structure": "a calculated one from the Materials Project"}, "ground_state": {"method": "r²SCAN", "program": "our DFT code", "energy_above_hull_meV_per_atom": 0, "magnetic_order": "none"}, "notes_on_the_results": {"notes": ["Aligned by the mean electrostatic potential, HSE06's valence-band top lies 0.67 eV below r²SCAN's, and its conduction-band bottom 0.35 eV above r²SCAN's, whose gap is 3.90 eV with the supercell's settings. Unless it is said below, a deep level stays put while those edges move, so its depth changes by that edge's shift.", "With r²SCAN, VASP also relaxed the states that are stable or nearly so in a larger supercell, of 160 atoms whose images lie 16.1 Å apart, and corrected them likewise. That changed their energies by −0.03 eV at +1, +0.01 eV at 0 and −0.01 eV at 0 with the electron trapped. The results include those changes, while the structures, the relaxation that follows a capture and any other state's energy are the first cell's. Counting from the valence-band top, the first cell alone gave (+1/0) at 4.11 eV. Not all of that is settled.", "It isn't known whether the defect can turn negative.", "At a charge of +1, it has 4 La at 2.73 to 3.00 Å and 4 O at 3.06 to 3.32 Å, where O had 4 La at 2.42 to 2.50 Å and 3 O at 3.10 Å, and lies 0.4 Å off the site. At a charge of 0 the defect has the localised electron. It is shared by two La, which close from 4.04 to 3.88 Å and hold 28% and 18% of its orbital.", "The following capture's numbers are only for information, and aren't settled, since the energy of one of its two charges isn't. At a charge of 0 the defect can capture a hole from the valence-band top, which frees 4.13 eV. The atoms then move, by 3.0 amu^½ Å in mass-weighted distance, and give 0.87 eV to phonons, so the emission peaks at 3.26 eV. Of that relaxation, 0.28 eV is the correction for the cell's size, mostly for the ions' polarisation beyond it. The motion and its forces are only those within the cell. By the forces that set off that motion, the phonons' mean energy is 46 meV, and so the Huang–Rhys factor is 19. That makes the band 0.47 eV wide at half its height in the cold, and 0.56 eV at 300 K. The two states' parabolas cross 3.0 eV up, which is the classical barrier to capture without light. Any error in HSE06's gap passes into these energies.", "Much of the conduction-band bottom lies on La, whose 4f levels r²SCAN misplaces, so the defect's levels are less sure than usual. At a charge of −1 the extra electrons spread widely from each of the search's usual starting structures that settled in PBEsol, whose conduction band lies too low. So four distorted starting structures were relaxed again at a k-point where that band lies 0.29 eV higher. None gave a settled structure with those electrons localised in the gap. A DX centre isn't ruled out.", "At a charge of 0 the electron settles on La, whose empty 4f levels r²SCAN puts too low, so that charge's energy and levels aren't settled.", "These numbers aren't settled, and are only for information. With the Fermi level at the valence-band top, the formation energy came out at 1.52 eV at a charge of 0. A localised carrier's energy is from an orbital of the distorted cell without it, and moves with its band edge from r²SCAN to HSE06. Counted from the valence-band top, the runs put the level (+1/0) at 4.13 eV.", "Cl₂ and O₂ are taken as no richer than at 1000 K and 1 bar, and all else is at 0 K. With the Fermi level less than 2.60 eV above the valence-band top its energy is below zero, so it would form until it had pushed the Fermi level back.", "Only the nearest neighbours are listed, so longer bonds may be left out. HSE06 often makes so wide a gap too narrow, by a few tenths of an eV or, in the widest, by over 2 eV, so levels may lie further from one edge or both than is given, and one just inside the true gap may be missed. The edges' error also passes into the formation energies of charged states, and of those with a shallow or localised carrier.", "Another form of this crystal is 3 meV per atom lower, so this one may be unstable to a distortion that this supercell can't hold."]}, "run_times": {"this_property": ["Our DFT code, r²SCAN single point (40 atoms, 3×3×3 k-mesh): 14 s on 4 vCPUs (AMD EPYC).", "Our DFT code, HSE06 single point with band energies (40 atoms, 2×2×2 k-mesh, bands at 2 k-points): 3.7 min on 16 vCPUs (AMD EPYC).", "Our DFT code, r²SCAN single point with band energies (40 atoms, 3×3×3 k-mesh, bands at 4 k-points): 11 s on 16 vCPUs (AMD EPYC).", "Our DFT code, r²SCAN DFPT Γ-point phonons, permittivity and Born charges with their ground state (40 atoms, 3×3×3 k-mesh, further k-points of its own for the field's response): 2.3 min on 16 vCPUs (AMD EPYC).", "pydefect, finite-size charge corrections, 21 runs: 2 to 5 s each on 4 vCPUs, summing to 52 s.", "Its runs, timed or not, include those on the perfect crystal, and any on an element, but not those behind its hull of competing phases."]}}